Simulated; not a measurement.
{"formula": "AgSe", "space_group": "P-1", "property": "spin–orbit splittings at the band edges", "method": {"name": "r²SCAN with spin–orbit coupling", "program": "dft", "known_error": "In our tests on 11 semiconductors with no atom heavier than tellurium, r²SCAN's split-off energies were typically 5% under the measured ones (in Carrier and Wei, arXiv:cond-mat/0403409), while its gaps are usually too narrow, and its spin splittings have had only one test against measurement (Sakano et al., arXiv:1205.3005)."}, "notes": ["The bands, and so the gap, were made self-consistent with spin–orbit coupling, with no atom moved.", "The crystal has an inversion, which with time reversal keeps every level twofold, so no band's spins are split.", "Coordinates of k are in the reciprocal axes of the conventional cell.", "The remaining notes are on the crystal's structure and ground state.", "r²SCAN puts Cu's and Ag's filled d levels too high, so such a compound's gap is typically 0.6 to 1.1 eV too narrow, and can close."], "caution": "The crystal's structure or ground state is in some doubt; see the notes after the results.", "structure": {"cell": {"a": 4.363, "b": 5.879, "c": 7.733, "alpha": 98.41, "beta": 88.75, "gamma": 107.86}, "sites": [["Ag", "2i", 0.0339, 0.244, 0.4564], ["Ag", "2i", 0.1813, 0.8921, 0.1848], ["Se", "2i", 0.2824, 0.763, 0.8189], ["Se", "2i", 0.3792, 0.3736, 0.7356]], "relaxed_in": "r²SCAN", "starting_structure": "a calculated one from the Alexandria database"}, "values": {"r²SCAN_gap_without_the_coupling_eV": 0.15, "r²SCAN_gap_with_the_coupling_eV": 0.13, "valence_top_at": "near k = (0.11, 0.14, −0.4)", "conduction_bottom_at": "near k = (−0.22, 0.54, 0.1)", "valence_spin_splitting_meV": 0, "valence_spin_splitting_coefficient_α_eV_Å": 0, "conduction_spin_splitting_meV": 0, "conduction_spin_splitting_coefficient_α_eV_Å": 0}, "ground_state": {"method": "r²SCAN", "program": "dft", "energy_above_hull_meV_per_atom": 51, "magnetic_order": "none"}, "notes_on_the_results": {"notes": ["Without the coupling, neither edge is a threefold level that lies clear of the other bands, so no split-off energy is given.", "The remaining notes are on the crystal's structure and ground state.", "Another structure of this formula, one built by analogy with a form of AgTe, in space group Pnma, lies 17 meV per atom below the crystal."]}, "run_times": {"this_property": ["r²SCAN+SOC single point with band energies (8 atoms, 80 k-points, with a search for the band edges over many further k-points): 13 s on 16 vCPUs (AMD EPYC)."]}}